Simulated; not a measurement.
{"formula": "Sr2CuHfS5", "space_group": "Cmc2_1", "property": "plasma frequency and Fermi velocity", "method": {"name": "r²SCAN", "program": "The DFT code and BoltzTraP2 26.3.1", "known_error": "In our tests on 28 metals, its plasma frequencies missed the measured ones by 13% in the median and were mostly too high, most of all in the magnets Fe and FeSn, at 1.7 and 2.6 times the measured."}, "notes": ["BoltzTraP2 interpolated the bands from 273 irreducible k-points. The sums over the Fermi surface are at 300 K, without spin–orbit coupling. The plasma frequency is Drude's, unscreened. All electrons are taken to have one mean free path λ, which isn't calculated. Correlations that make electrons heavier are left out."], "values": {"plasma_frequency_eV": 1.73, "rms_fermi_velocity_1e5_m_per_s": 2.77, "resistivity_times_mean_free_path_1e-16_ohm_m2": 47.4, "lowest_plasma_frequency_eV": 0.41, "highest_plasma_frequency_eV": 2.54, "resistivity_times_mean_free_path_along_best_axis_1e-16_ohm_m2": 22.8, "resistivity_times_mean_free_path_along_worst_axis_1e-16_ohm_m2": 854}, "structure": {"cell": {"a": 3.824, "b": 17.266, "c": 12.119}, "sites": [["Sr", "4a", 0, 0.1153, 0], ["Sr", "4a", 0, 0.124, 0.3637], ["Cu", "4a", 0, 0.4427, 0.251], ["Hf", "4a", 0, 0.2012, 0.6712], ["S", "4a", 0, 0.0504, 0.6553], ["S", "4a", 0, 0.2947, 0.029], ["S", "4a", 0, 0.305, 0.3154], ["S", "4a", 0, 0.3456, 0.679], ["S", "4a", 0, 0.5003, 0.4144]], "relaxed_in": "r²SCAN", "starting_structure": "a calculated one from the Alexandria database"}, "ground_state": {"method": "r²SCAN", "program": "dft", "energy_above_hull_meV_per_atom": 47, "magnetic_order": "none"}, "notes_on_the_results": {"notes": ["The plasma frequency is 2.54 eV along a, 1.53 along c and 0.41 along b, with a root mean square of 1.73. On their own k-mesh, these sums have 0.33 states per eV and atom at the Fermi level.", "The resistivity times λ is 22.8 × 10⁻¹⁶ Ω m² along a, 54.8 along c and 854 along b, with a harmonic mean of 47.4."]}, "run_times": {"this_property": ["r²SCAN single point with band energies, 5 runs (18 atoms, 120 k-points): from 32 s (bands at 48 k-points) to 69 s (bands at 320 k-points) on 16 vCPUs (AMD EPYC), summing to 4.4 min.", "BoltzTraP2, band interpolation and Boltzmann transport, 3 runs (18 atoms, 6 bands): from 3 s (48 irreducible k-points) to 3 s (273 irreducible k-points) on 4 vCPUs (Intel Xeon), summing to 9 s.", "Together these used 71 vCPU-minutes."]}}